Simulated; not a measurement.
{"material": "amorphous Si₇₈La₂₂ oxynitride with 64% N", "family": "silicate glasses and oxynitrides", "design": {"base": "Si", "second": "La", "second_percent": 22, "third": null, "third_percent": 0, "fourth": null, "fourth_percent": 0, "nitrogen": 64}, "nominal_atomic_percent": {"La": 9.05, "N": 37.68, "O": 21.2, "Si": 32.07}, "method": "One cell of this glass, which learned potentials quenched from the melt and DFT then relaxed. One cell's values scatter about the glass's. Springs kept the hot anions from pairing. So fast a quench leaves more disorder than a real glass has, and the composition may really crystallise or unmix. VASP then calculated the cells in r²SCAN+rVV10 at one k-point, without spin. A cell counts as relaxed if no force is over 0.15 eV/Å. A learned potential proposes how the ions follow a strain or a field, and directions in which it slides are pinned. That can leave one cell's modulus a fifth too high. The moduli are Voigt's averages, an upper bound. Neighbours are counted within 1.32 times the cation's usual distance to its three nearest anions, and their means are over the cations. The mean bond length averages each kind of bond's median. The formation energy is from the elements' crystals and molecules, whose runs had their own cutoff and k-meshes, with no correction. The electrons' responses are plain r²SCAN's. The spectrum is of independent electrons on a finer mesh, with the empty bands raised by HSE06's shift. Tauc's line is fitted where α is 30,000 to 200,000 per cm, and no gap is given where it ends well below the cells' lowest transitions. The index is at 633 nm, from ε∞ in a finite field, with that spectrum's dispersion.", "check_against_measurements": {"summary": "Against measurements on dense films and bulk glasses of oxides and oxynitrides, this method's mean error, and its root-mean-square error in a change, were: density 1% low and 5% (45 cases); Young's modulus 18% low and 21% (29 cases); index 1% high and 3% (34 cases); dielectric constant κ 3% low and 37% (76 cases); Tauc gap 13% low and 23% (31 cases, and 1 with no value). Over amorphous materials of all sorts, they were 1% high and 2% for 50 bond lengths, and 1% high and 13% for 53 coordination numbers. No formation energy or thermal conductivity was compared.", "properties": {"density": {"bar": "met", "least_change_taken_as_resolved": "12%"}, "Young's modulus": {"bar": "missed, with an error in a change of 21% (23% among films), against a bar of 11% and 64% for predicting no change", "least_change_taken_as_resolved": "26%"}, "refractive index": {"bar": "missed, with an error in a change of 4.1% among films, against a bar of 3.5% and 19% for predicting no change", "least_change_taken_as_resolved": "7%"}, "dielectric constant κ": {"bar": "missed, with an error in a change of 37% (45% among films), against a bar of 15% and 90% for predicting no change", "least_change_taken_as_resolved": "45%"}, "Tauc gap": {"bar": "missed, with an error in a change of 23%, against a bar of 9% and 39% for predicting no change", "least_change_taken_as_resolved": "26%"}, "mean bond length": {"bar": "missed, with an error in a change of 2.7% among films, against a bar of 2% and 22% for predicting no change", "least_change_taken_as_resolved": "4%"}, "mean coordination number": {"bar": "missed, with an error in a change of 13% (15% among films), against a bar of 10% and 69% for predicting no change", "least_change_taken_as_resolved": "17%"}}}, "atoms_in_the_cell": {"La": 9, "N": 37, "O": 22, "Si": 32}, "density_g_per_cm3": 3.951, "youngs_modulus_gpa": 133.71, "mean_coordination": 4.78, "mean_bond_length_angstrom": 2.046, "formation_energy_ev_per_atom": -1.935, "static_dielectric_constant": 12.595, "refractive_index": 1.997, "tauc_gap_ev": 4.412, "bulk_modulus_gpa": 101.004, "shear_modulus_gpa": 52.256, "electronic_dielectric_constant": 3.874, "hse06_gap_between_levels_at_gamma_ev": 4.357, "failures": [], "structure_from_the_learned_potential": {"cubic_cell_side_angstrom": 10.828, "positions_angstrom": {"La": [[10.358, 6.996, 7.052], [6.689, 4.701, 7.942], [2.308, 10.522, 3.484], [4.451, 4.066, 0.113], [8.914, 10.713, 1.097], [1.476, 0.519, 10.149], [3.926, 7.07, 5.441], [0.791, 5.185, 3.345], [7.741, 7.308, 3.462]], "N": [[0.105, 9.333, 0.659], [8.865, 0.272, 5.341], [6.861, 3.842, 10.501], [7.864, 8.634, 5.57], [0.035, 9.213, 5.898], [7.82, 3.866, 4.478], [10.525, 7.015, 9.614], [7.63, 10.338, 7.864], [3.368, 2.397, 9.395], [2.796, 1.246, 1.518], [5.973, 1.935, 8.127], [3.661, 10.262, 10.649], [4.351, 10.696, 8.272], [1.432, 2.741, 3.554], [7.949, 1.243, 10.094], [9.546, 9.002, 3.2], [5.569, 5.177, 3.46], [2.501, 3.915, 7.238], [3.791, 1.697, 6.222], [8.681, 9.125, 10.095], [3.146, 4.554, 4.804], [0.136, 0.426, 3.835], [10.17, 2.756, 5.475], [9.674, 4.544, 0.02], [5.348, 1.564, 0.023], [4.838, 6.416, 10.788], [5.476, 3.486, 5.922], [6.661, 6.081, 5.793], [6.135, 0.289, 5.692], [10.293, 6.707, 1.71], [0.723, 2.948, 9.361], [5.384, 8.772, 4.043], [5.985, 8.716, 9.723], [1.414, 8.202, 2.967], [2.701, 5.267, 9.395], [6.496, 8.251, 1.605], [5.382, 8.469, 6.688]], "O": [[1.869, 10.784, 7.423], [0.24, 9.378, 8.682], [2.246, 7.021, 0.543], [7.535, 6.4, 10.749], [3.546, 3.694, 2.252], [3.363, 8.062, 9.148], [1.26, 3.707, 1.096], [8.841, 4.745, 7.023], [5.13, 10.733, 2.17], [7.425, 2.249, 1.841], [7.658, 7.53, 7.976], [7.968, 4.799, 2.02], [3.117, 6.181, 2.846], [10.035, 5.52, 4.945], [4.421, 5.823, 7.388], [8.289, 2.073, 7.329], [3.573, 9.997, 5.626], [3.776, 8.645, 1.987], [1.916, 6.616, 6.922], [10.427, 0.743, 7.454], [9.709, 2.923, 2.908], [10.484, 1.697, 0.559]], "Si": [[5.248, 9.645, 5.463], [6.958, 2.211, 0.186], [4.259, 0.531, 0.912], [4.684, 1.374, 9.172], [10.285, 8.668, 10.016], [10.009, 9.998, 4.562], [2.854, 5.533, 7.696], [7.978, 4.882, 0.372], [5.539, 1.778, 6.393], [3.574, 3.432, 5.992], [5.301, 9.094, 2.418], [6.837, 7.633, 6.488], [2.632, 7.54, 2.027], [2.191, 3.467, 8.852], [10.776, 2.099, 3.948], [9.208, 4.207, 5.536], [6.319, 4.662, 4.872], [4.392, 9.355, 9.406], [2.187, 2.694, 2.096], [3.364, 0.199, 6.926], [9.481, 1.492, 6.377], [10.751, 8.351, 2.119], [3.307, 6.75, 10.137], [3.974, 4.826, 3.384], [8.15, 3.392, 2.842], [10.297, 6.14, 0.149], [7.641, 10.235, 6.126], [6.185, 7.457, 0.131], [7.493, 8.973, 8.931], [0.006, 3.194, 0.007], [7.531, 1.124, 8.482], [0.366, 10.159, 7.231]]}}, "structure_relaxed_by_dft": {"cubic_cell_side_angstrom": 10.826, "positions_angstrom": {"La": [[10.329, 7.002, 7.078], [6.686, 4.708, 7.961], [2.309, 10.524, 3.459], [4.426, 4.06, 0.109], [8.918, 10.709, 1.112], [1.47, 0.525, 10.12], [3.929, 7.074, 5.43], [0.806, 5.196, 3.368], [7.734, 7.299, 3.455]], "N": [[0.119, 9.332, 0.668], [8.883, 0.277, 5.358], [6.846, 3.839, 10.51], [7.884, 8.63, 5.578], [0.042, 9.202, 5.898], [7.824, 3.863, 4.489], [10.521, 7.01, 9.62], [7.622, 10.341, 7.867], [3.352, 2.388, 9.379], [2.78, 1.247, 1.507], [5.974, 1.944, 8.121], [3.656, 10.255, 10.648], [4.354, 10.696, 8.267], [1.449, 2.743, 3.568], [7.93, 1.234, 10.105], [9.546, 9.018, 3.199], [5.588, 5.172, 3.451], [2.49, 3.906, 7.223], [3.792, 1.698, 6.221], [8.693, 9.127, 10.093], [3.15, 4.566, 4.794], [0.15, 0.428, 3.847], [10.179, 2.763, 5.488], [9.664, 4.543, 0.024], [5.329, 1.578, 0.021], [4.835, 6.402, 10.761], [5.472, 3.489, 5.91], [6.661, 6.091, 5.782], [6.145, 0.296, 5.686], [10.277, 6.708, 1.724], [0.714, 2.939, 9.362], [5.404, 8.778, 4.035], [5.981, 8.713, 9.718], [1.414, 8.175, 2.983], [2.682, 5.271, 9.376], [6.485, 8.246, 1.596], [5.387, 8.474, 6.674]], "O": [[1.883, 10.768, 7.417], [0.25, 9.361, 8.679], [2.248, 7.021, 0.542], [7.533, 6.397, 10.749], [3.549, 3.69, 2.251], [3.353, 8.061, 9.139], [1.248, 3.709, 1.1], [8.83, 4.757, 7.026], [5.118, 10.741, 2.17], [7.424, 2.244, 1.855], [7.66, 7.53, 7.979], [7.967, 4.794, 2.028], [3.143, 6.184, 2.837], [10.024, 5.527, 4.935], [4.413, 5.802, 7.371], [8.299, 2.074, 7.342], [3.578, 9.999, 5.603], [3.769, 8.649, 1.995], [1.892, 6.601, 6.893], [10.447, 0.736, 7.467], [9.721, 2.933, 2.922], [10.481, 1.685, 0.567]], "Si": [[5.258, 9.652, 5.452], [6.943, 2.208, 0.197], [4.244, 0.538, 0.907], [4.679, 1.382, 9.163], [10.297, 8.662, 10.027], [10.014, 9.995, 4.568], [2.838, 5.525, 7.678], [7.968, 4.878, 0.377], [5.544, 1.784, 6.386], [3.569, 3.432, 5.982], [5.298, 9.098, 2.413], [6.846, 7.635, 6.486], [2.632, 7.535, 2.027], [2.177, 3.463, 8.838], [10.788, 2.104, 3.959], [9.205, 4.207, 5.539], [6.323, 4.667, 4.875], [4.387, 9.352, 9.401], [2.18, 2.697, 2.096], [3.374, 0.198, 6.916], [9.5, 1.498, 6.395], [10.75, 8.348, 2.129], [3.296, 6.745, 10.122], [3.992, 4.825, 3.378], [8.153, 3.39, 2.86], [10.288, 6.139, 0.161], [7.654, 10.236, 6.129], [6.177, 7.45, 0.123], [7.494, 8.981, 8.939], [10.819, 3.188, 0.007], [7.525, 1.129, 8.488], [0.381, 10.144, 7.23]]}}, "run_times": ["melt and quench on the learned potential PET-MAD-S 1.6 (with VASP's single points, to correct its pressure), 6 runs (97 to 102 atoms): 4,381 to 5,359 s each on 4 vCPUs (AMD EPYC, Intel Xeon).", "r²SCAN+rVV10 relaxation in VASP, 6 runs (97 to 102 atoms): 341 to 1,102 s each on 16 vCPUs (AMD EPYC, Intel Xeon).", "r²SCAN response to a field in VASP, 4 runs (97 to 102 atoms): 1,510 to 3,032 s each on 16 vCPUs (AMD EPYC, Intel Xeon).", "r²SCAN+rVV10 force constants in VASP, 4 runs (97 to 102 atoms): 523 to 831 s each on 16 vCPUs (AMD EPYC, Intel Xeon).", "r²SCAN+rVV10 elastic constants in VASP, 6 runs (97 to 102 atoms): 756 to 1,395 s each on 16 vCPUs (AMD EPYC, Intel Xeon).", "HSE06 levels in VASP, 4 runs (97 to 102 atoms): 210 to 361 s each on 16 vCPUs (AMD EPYC, Intel Xeon).", "r²SCAN optical spectrum in VASP, 4 runs (97 to 102 atoms): 450 to 1,185 s each on 16 vCPUs (AMD EPYC, Intel Xeon)."]}